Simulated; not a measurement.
{"formula": "Sr2Fe2O5", "space_group": "Pbcm", "property": "effective masses", "method": {"name": "r²SCAN+U without spin–orbit coupling or phonons, as the bare bands' conductivity masses, averaged over each edge's carriers at 300 K", "program": "The DFT code and BoltzTraP2 26.3.1"}, "notes": ["A carrier's mass is the harmonic mean over directions.", "The distance to the next band is the least at one k-point, among the states within 0.1 eV of the edge.", "A density-of-states mass is that of one band with both spins which would hold as many carriers.", "The moments are held in their order, which a real crystal may have lost at 300 K. Another order, even of nearly the same energy, can halve or double a heavy mass.", "Values are capped at 50 mₑ. A heavier mass is only rough, and the interpolation's noise can make it far too light.", "These masses can depend strongly on the U, and with the same U two codes differed by a quarter in one of our tests. Real carriers in such a crystal may hop as small polarons, which are left out.", "Coordinates of k are in the reciprocal axes of the conventional cell.", "The remaining notes are on the crystal's structure and ground state.", "In our tests on oxides, the gap in r²SCAN with a U missed measured ones by 0.5 eV on average, and was about as often too wide as too narrow.", "r²SCAN+U can choose the wrong magnetic order, or give one to a crystal that really has none."], "caution": "Some of these results are doubtful; see the notes after them.", "values": {"electron_mass_mₑ": 15, "electron_masses_by_direction_mₑ": {"along c": 11, "along a": 11, "along b": 48}, "electron_density_of_states_mass_mₑ": 12, "effective_density_of_conduction_states_at_300_K_per_cm3": 1.1e+21, "conduction_bottom_at": "zone-boundary point k = (0.5, 0, 0)", "distance_to_the_next_conduction_band_of_its_spin_eV": 0.0, "distance_to_the_conduction_bottom_of_the_other_spin_eV": 0.01, "hole_mass_mₑ": 0.74, "hole_masses_by_direction_mₑ": {"along a": 0.4, "along b": 0.63, "along c": "over 50"}, "hole_density_of_states_mass_mₑ": 1.8, "effective_density_of_valence_states_at_300_K_per_cm3": 5.9e+19, "valence_top_at": "Γ", "distance_to_the_next_valence_band_of_its_spin_eV": 0.0, "distance_to_the_valence_top_of_the_other_spin_eV": 0.0}, "structure": {"cell": {"a": 5.545, "b": 11.409, "c": 15.475}, "sites": [["Sr", "8e", 0.005, 0.2415, 0.1086], ["Sr", "8e", 0.4937, 0.0084, 0.1087], ["Fe", "4a", 0, 0, 0], ["Fe", "4c", 0.4997, 0.25, 0], ["Fe", "4d", 0.0406, 0.4657, 0.25], ["Fe", "4d", 0.459, 0.7843, 0.25], ["O", "4d", 0.1246, 0.8199, 0.25], ["O", "4d", 0.375, 0.43, 0.25], ["O", "8e", 0.0156, 0.0254, 0.1397], ["O", "8e", 0.2507, 0.1243, 0.5103], ["O", "8e", 0.2493, 0.6256, 0.5065], ["O", "8e", 0.488, 0.2245, 0.1396]], "relaxed_in": "r²SCAN+U (U = 2.5 eV on Fe)", "starting_structure": "a calculated one from the Materials Project"}, "ground_state": {"method": "r²SCAN+U", "program": "dft", "energy_above_hull_meV_per_atom": 0, "magnetic_order": "ferrimagnetic"}, "notes_on_the_results": {"notes": ["Two bands of one spin meet at the conduction bottom, to within 5 meV.", "Holes, whose edge lies at Γ: 0.40 mₑ along a, 0.63 along b and 990 along c, with a harmonic mean of 0.74. Their density-of-states mass, that of one band with both spins which would hold as many carriers as all their valleys do, is 1.77 mₑ. At the edge's own wavevector, the next band of its spin lies 0.01 eV lower. Among the states within 0.1 eV of the edge, that vertical distance falls to zero. The other spin's edge lies at about the same level.", "The remaining notes are on the crystal's structure and ground state.", "Its opposed Fe moments are equal, as in an antiferromagnet, and it counts as ferrimagnetic only because no symmetry relates their sites."], "on_the_method": {"known_error": "We have no test on magnets or on bands as narrow as its electrons', whose masses depend strongly on the functional and the U, and whose real carriers often hop as small polarons."}}, "run_times": {"this_property": ["r²SCAN+U single point with band energies, 11 runs (72 atoms, 48 k-points, spin-polarised): from 2.0 min (bands at 18 k-points) to 6.9 min (bands at 108 k-points) on 16 vCPUs (AMD EPYC), summing to 57 min.", "BoltzTraP2, band interpolation and Boltzmann transport (72 atoms, 60 bands, 436 irreducible k-points): 14 s on 4 vCPUs (AMD EPYC).", "Together these used 15 vCPU-hours."]}}